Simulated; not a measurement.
{"formula": "AuSn3P2", "space_group": "I4/mmm", "property": "relaxed structure and formation energy", "method": {"name": "r²SCAN", "program": "dft", "known_error": "On compounds other than oxides and halides in our tests, it missed measured formation enthalpies by 0.06 eV per atom and volumes by 1.6% on average. Its competing phases and elements may have used any of our builds. Put on one zero, their energies agreed within 0.13 meV per atom in nine of ten, but about one magnetic run in fifty ended in another state."}, "notes": ["A learned potential took the relaxation's first steps, and DFT finished it. No distortion of lower symmetry was looked for, except any that an order of spins or orbitals brings, so the crystal may be unstable against one.", "The values with spin–orbit coupling rest on a further run, with no atom moved. All the others leave it out.", "The hull is built from a list of measured and predicted phases of these elements, in the same method. Most of those were relaxed by a learned potential and then loosely by DFT, which in a few left the potential's cell as it was.", "In our tests the cohesive energies of 22 transition metals missed by 0.4 eV per atom on average, and a compound carries its elements' errors in proportion.", "The states at the Fermi level are averaged over about 0.1 eV.", "A label such as Sn1 counts that element's sites, in the structure's order.", "The formation energy is relative to fcc Au, grey Sn and black P (measured enthalpies usually start from red P or else from white P, which lies higher).", "Our list of phases has no other structure of this formula, so none was compared.", "r²SCAN puts grey tin, the reference for Sn, about 0.1 eV per atom too far below white tin, the metal (against the real difference in Mehl et al., arXiv:2010.07168). So a metal's formation energy can be about 0.1 eV too high for each Sn atom, as our fit to measured intermetallics also finds, with a wide scatter. That changes its energy above the hull only where elemental Sn is a competing phase."], "structure": {"cell": {"a": 3.956, "c": 16.817}, "sites": [["Au", "2a", 0, 0, 0], ["Sn", "2b", 0, 0, 0.5], ["Sn", "4e", 0, 0, 0.1677], ["P", "4e", 0, 0, 0.3284]], "relaxed_in": "r²SCAN", "before_relaxation": {"source": "a calculated one from the Alexandria database", "space_group": "I4/mmm", "cell": {"a": 3.993, "c": 16.907}, "sites": [["Au", "2a", 0, 0, 0], ["Sn", "2b", 0, 0, 0.5], ["Sn", "4e", 0, 0, 0.1689], ["P", "4e", 0, 0, 0.3283]]}}, "values": {"formation_energy_eV_per_atom": -0.022, "energy_above_hull_meV_per_atom": 61, "cohesive_energy_eV_per_atom": 3.35, "band_gap_eV": 0.0, "states_at_fermi_level_per_eV_per_atom": 0.4, "unenhanced_sommerfeld_coefficient_mJ_per_K2_per_mol_of_atoms": 0.94, "density_g_per_cm3": 7.76, "volume_Å3_per_atom": 21.93, "magnetic_order": "none", "formation_energy_with_spin_orbit_eV_per_atom": -0.02, "band_gap_with_spin_orbit_eV": 0.0, "states_at_fermi_level_with_spin_orbit_per_eV_per_atom": 0.4, "dimensions_of_bonding": 3, "is_polar": false, "nearest_neighbours_Å": {"Sn–P": 2.7, "Au–Sn": 2.8}, "neighbours": {"Au": "6 Sn (4 at 2.80 and 2 at 2.82 Å) [octahedron]", "Sn1": "4 Au at 2.80 Å and 2 P at 2.89 Å", "Sn2": "5 P (1 at 2.70 and 4 at 2.80 Å) and 1 Au at 2.82 Å", "P": "6 Sn (1 at 2.70, 4 at 2.80 and 1 at 2.89 Å) [PSn₆ octahedron]"}, "shortest_distances_of_other_pairs_Å": {"Sn–Sn": 3.94, "Au–Au": 3.96}, "lowest_mixture_of_other_formulas": [{"formula": "SnP", "space_group": "P-3", "share_of_atoms": 0.556, "formation_energy_eV_per_atom": -0.053, "structure_is_from": "our own calculations"}, {"formula": "Au2Sn3", "space_group": "Pnma", "share_of_atoms": 0.357, "formation_energy_eV_per_atom": -0.115, "structure_is_from": "our own calculations"}, {"formula": "Au3SnP7", "space_group": "P2_1/m", "share_of_atoms": 0.087, "formation_energy_eV_per_atom": -0.14, "structure_is_from": "the Materials Project"}], "energy_above_that_mixture_meV_per_atom": 61}, "notes_on_the_results": {"notes": ["Through its 2 P, Sn1 shares corners with 10 Sn (Sn–P–Sn 89 to 180°). Through its 5 P, Sn2 shares edges with 8 Sn, and corners with 9 Sn (Sn–P–Sn 89 to 180°). That count leaves out Au.", "No moments survive from a start with parallel spins."]}, "run_times": {"relaxation_and_ground_state": ["The learned potential PET-MAD, first guess at the structure, which DFT may not use (6 atoms): 13 s on 4 vCPUs (AMD EPYC).", "r²SCAN single point, 4 runs (6 atoms): from 5 s (243 k-points, spin-polarised, light settings) to 7 s (243 k-points, light settings) on 4 vCPUs, summing to 24 s.", "r²SCAN relaxation (6 atoms, 400 k-points, 4 steps): 14 s on 4 vCPUs (Intel Xeon).", "r²SCAN single point with band energies (6 atoms, 400 k-points, bands at 157 k-points): 9 s on 4 vCPUs (AMD EPYC).", "r²SCAN single point with density of states (6 atoms, 144 k-points, 1,152-point k-mesh for the density of states): 18 s on 4 vCPUs (Intel Xeon).", "r²SCAN+SOC single point with density of states (6 atoms, 144 k-points, 1,152-point k-mesh for the density of states): 9 s on 16 vCPUs (AMD EPYC).", "Together these used 7.6 vCPU-minutes."]}}